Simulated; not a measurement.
{"formula": "MgCoRuSn", "space_group": "F-43m", "property": "magnetic ground state among collinear orders", "method": {"name": "r²SCAN", "program": "dft", "known_error": "On metals of V to Ni other than oxides and halides in our tests, it told rightly whether a magnet has a net moment or is an antiferromagnet in 82 of 96, made strong magnets' net moments 14% too large on average, and gave moments to 13 of 22 that have no magnetic order. Its competing phases and elements may have used any of our builds. Put on one zero, their energies agreed within 0.13 meV per atom in nine of ten, but about one magnetic run in fifty ended in another state."}, "notes": ["The moments are spins alone, and a site's is that within a sphere whose radius is about 0.4 of its atom's shortest bond.", "The values with spin–orbit coupling rest on a further run, with no atom moved and the spins started along c. All the others leave it out.", "r²SCAN puts the magnetic metals Cr, Fe and Co too low in energy beside many of their compounds, so one that has been made can seem unstable, most of all where that element is among its competing phases.", "Plain r²SCAN's moments in the antiferromagnetic metals that we tested were about right where the measured ones are large, but 1 to 2 μB too high where those are about 2 μB or less. Plain r²SCAN also gives moments, small or large, to many metals that have no magnetic order."], "caution": "Some of these results are doubtful; see the notes after them.", "structure": {"cell": {"a": 6.22}, "sites": [["Mg", "4a", 0, 0, 0], ["Co", "4c", 0.25, 0.25, 0.25], ["Ru", "4d", 0.75, 0.75, 0.75], ["Sn", "4b", 0.5, 0.5, 0.5]], "relaxed_in": "r²SCAN", "starting_structure": "a calculated one from the Open Quantum Materials Database"}, "values": {"magnetic_order": "antiferromagnetic", "kind_of_order_is_decided_in_this_method": true, "net_moment_μB_per_formula_unit": 0.0, "site_moments_μB": {"Co": [1.26, -1.26]}, "with_spin_orbit": {"sizes_of_spin_moments_μB": {"Co": 1.25}}, "without_it_on_the_same_k_points": {"sizes_of_spin_moments_μB": {"Co": 1.25}}, "list_of_orders": [{"order": "the ground state's order (spins opposed in half of the Co–Co pairs at 4.37 Å)", "energy_meV_per_magnetic_atom": -110}, {"order": "parallel spins (0.3 μB on Co)", "energy_meV_per_magnetic_atom": 0}, {"order": "no moments", "energy_meV_per_magnetic_atom": 1.9}]}, "ground_state": {"method": "r²SCAN", "program": "dft", "energy_above_hull_meV_per_atom": 94}, "notes_on_the_results": {"notes": ["By their coarse meshes of k-points, the list's energies can be several meV off.", "Spins are opposed in half of the Co–Co pairs at 4.40 Å and in all at 6.22 Å. The spins form alternating (111) layers, 3.6 Å apart.", "This is the lowest state found from five collinear starts. The list's distances and energies, per Co, are from rougher runs with fewer k-points, on the structure relaxed from parallel spins. With the two compared states relaxed and with the full k-points, this state lies 124 meV per Co below parallel spins."]}}